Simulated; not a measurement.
{"film": "amorphous In–Ga–Zn oxide (In:Ga:Zn = 3:1:2)", "defect": "an oxygen vacancy", "method": "Plane-wave PAW DFT in VASP 6.6.1, with the potentials In_d, Ga_d_GW, Zn, O and H, at 450 eV, in a periodic amorphous cell of about 72 metal atoms, made self-consistent at the one k-point (¼, ¼, ¼). Each run begins with a rough one in PBEsol, which in a charged cell gives a BRMIX warning, as it starts from neutral atoms. Every run is a single point at a structure that r²SCAN relaxed in our DFT code, in a cell that a learned potential had quenched. A defect's structure is a minimum from a search about one site. It needn't be the lowest there, nor its charge the stable one. The cell has one defect for about 100 O, and a uniform background cancels any charge. Its O are matched to the perfect film's by the least movement, which also names any vacant site, and a distance from the defect is from the nearest of that site and its H. r²SCAN and LAK are meta-GGAs, and HSE06 is a screened hybrid. A quadrupole coupling, as NMR sees it, is C_Q = eQV_zz/h, where V_zz is the largest principal value in size of the electric field gradient at the nucleus, with the atoms at rest and no spin. η is that tensor's asymmetry, from 0 to 1, and near 1 the sign of C_Q means little. Q is 2.85783 for ²H, −25.58 for ¹⁷O, 772 for ¹¹⁵In, 107 for ⁷¹Ga and 122 for ⁶⁷Zn, in mb (Pyykkö, Mol. Phys. 116, 1328, 2018), the last good to 8%. The cores are frozen, so their polarisation is left out. The atoms described are any H, any hydroxyl's O, the nearest metal to any H on metal and, where electrons are trapped, the nearby metal or pair of metals whose spheres gain most s electrons in r²SCAN. Beside an H, those must also match the metals that hold the electrons in our DFT code. If that leaves no O or no metal, the most changed one is added, which is that within 4 Å whose 1s level the defect moves most, up or down. In, Ga and Zn count as bonded to O within 2.65, 2.35 and 2.5 Å, and to H within 2.45, 2.2 and 2.25, and H to O within 1.3.", "film's_making": "The film is modelled by 7 cubic, periodic and stoichiometric cells of 168 atoms, with no surface and no hydrogen of their own. A learned potential cooled each from a melt, at 10 K/ps from 1,900 to 700 K, at no pressure. 1 more of this film's cells was dropped for beginning to crystallise. r²SCAN relaxed the cells to zero pressure, though a cube keeps a shear stress of about 1 GPa, and aged them: it put a vacancy (neutral, and +2) or a proton at each O, or a hydride beside each metal atom, relaxed, undid that and relaxed again, and kept any form that was over 0.04 eV lower with no O–O or metal–metal bond. A wider search can still find lower ones. A sputtered or ALD film isn't made so, and its structure may differ.", "known_errors": "Against PySCF's r²SCAN with all electrons in 11 small molecules, the gradients at In, Ga and Zn were on average 10 to 12% too small with the usual potentials, and 2 to 4% with semicore ones, which free the next s and p shells. With either they were about 4% too small at O, and 3% too large at H. In four cells of amorphous InGaZnO₄, semicore potentials raised In's by 10%, Ga's by 9% and Zn's by 4%. No value here is corrected for that. In five defects' cells with the usual potentials, a cutoff of 600 eV or four k-points moved an element's in r²SCAN by under 1% on average. No larger cell was tried, and no second code has repeated a film.", "lab_check": "Against seven measured couplings of Zn, Ga and O in crystalline oxides and hydroxides, r²SCAN's median miss was 20%, which misses our bar of 15%, LAK's 20% and HSE06's 18%. r²SCAN's were 20 to 26% too small at three Ga, 43% at the one Zn, and up to 17% too large at three O. With semicore potentials, which we tried afterwards, its median miss was 18%. We found none at In or H, or in a film.", "series": "Quadrupole couplings: oxygen vacancies in amorphous In–Ga–Zn oxide (In:Ga:Zn = 3:1:2)", "cell": {"name": "cell 5, site 79", "atoms_with_no_defect": "In36 Ga12 Zn24 O96", "side_Å": 13.01, "film's_density_g/cm³": 6.19}, "charge": "0", "metals_about_the_vacant_site_in_the_perfect_film": "InZn3", "atoms_within_4_Å_of_the_defect_or_described_below,_by_their_numbers_in_this_cell,_xyz_in_Å": "the vacant site: 0.00 0.00 0.00; In 8: -1.33 0.84 0.52; Zn 69: 0.19 -1.48 1.31; Zn 65: -0.91 -1.30 -1.70; Zn 61: 1.68 1.41 1.23; O 159: -0.05 -2.58 -0.51; O 83: -0.06 1.57 2.27; O 147: 1.86 -0.59 1.98; O 132: 1.20 2.66 -0.21; O 137: -1.89 0.25 -2.38; O 143: -1.48 -1.30 2.35; O 154: -1.78 2.84 -0.10; Zn 62: 3.22 0.10 -1.10; O 139: -3.41 0.29 0.17; O 110: 2.98 -1.73 -0.53; Ga 45: -0.27 3.37 -0.99; O 161: 0.38 -1.73 -3.15; In 11: 1.75 -2.80 -1.85; O 148: 2.50 0.87 -2.71; Ga 41: -3.46 -0.26 -1.58; O 153: 1.16 -3.23 1.73; O 74: 3.61 1.44 0.23; O 88: -3.00 -2.12 -1.51", "about_this_form": ["In r²SCAN this form's highest filled level lies over the conduction edge or within 0.3 eV of it, so in a larger cell the band may take its electrons."], "nuclei": [{"nucleus": "¹⁷O of atom 159", "is": "the most changed O within 4 Å", "neighbours_(and_how_many_O_each_metal_has)": "Zn at 1.95 Å (4 O), Zn at 2.14 Å (4 O), In at 2.16 Å (5 O), In at 2.25 Å (5 O)", "from_the_defect_Å": 2.63, "in_the_perfect_film": "Zn at 2.02 Å (4 O), In at 2.10 Å (5 O), In at 2.17 Å (5 O), Zn at 2.39 Å (5 O)", "moved_from_there_Å": 0.27, "in_the_perfect_film_in_r²SCAN": {"C_Q_MHz": 4.36, "η": 0.75}, "C_Q_MHz": {"r²SCAN": 3.05, "LAK": 2.88, "HSE06": 3.19}, "η": {"r²SCAN": 0.57, "LAK": 0.55, "HSE06": 0.66}}, {"nucleus": "¹¹⁵In of atom 8", "is": "a metal with a share of the trapped electrons", "neighbours": "O at 2.14, 2.18 and 2.28 Å; nearest metal Zn at 2.88 Å", "from_the_defect_Å": 1.65, "in_the_perfect_film": "O at 2.09, 2.10, 2.11, 2.18 and 2.34 Å; nearest metal In at 3.04 Å", "moved_from_there_Å": 0.48, "s_electrons_gained_in_r²SCAN": 0.19, "in_the_perfect_film_in_r²SCAN": {"C_Q_MHz": 172, "η": 0.9}, "C_Q_MHz": {"r²SCAN": 302, "LAK": 300, "HSE06": 314}, "η": {"r²SCAN": 0.57, "LAK": 0.65, "HSE06": 0.64}}], "other_atoms_within_4_Å": {"columns": "the atom (and its neighbours), its distance from the defect in Å, C_Q in MHz in the perfect film in r²SCAN, the same here in r²SCAN, LAK and HSE06, and η here in r²SCAN", "rows": ["Zn 69 (4 O, was 5 O) 1.99 -18.2 12.8 12.7 12.4 0.89", "Zn 65 (4 O) 2.32 32.1 34.0 34.4 34.3 0.71", "Zn 61 (5 O, was 6 O) 2.51 14.7 26.3 26.9 26.3 0.25", "O 83 (In3Zn) 2.76 -3.08 -3.23 -3.04 -3.31 0.86", "O 147 (InGaZn2) 2.78 2.71 2.76 2.58 2.88 0.30", "O 132 (InGaZn) 2.93 5.38 5.58 5.15 5.80 0.57", "O 137 (InGaZn) 3.05 5.61 5.18 4.83 5.43 0.38", "O 143 (In2Zn) 3.07 4.49 5.20 4.79 5.53 0.49", "O 154 (In2Ga) 3.35 4.62 5.01 4.59 5.24 0.33", "Zn 62 (4 O) 3.40 26.8 26.2 26.9 27.0 0.24", "O 139 (In2Ga) 3.42 5.63 5.38 4.90 5.58 0.60", "O 110 (In2Zn) 3.48 5.47 5.64 5.30 5.88 0.24", "Ga 45 (4 O) 3.52 15.5 14.3 14.2 15.0 0.37", "O 161 (In3Zn) 3.61 1.60 1.13 1.11 1.22 0.75", "In 11 (5 O) 3.78 -139 165 163 173 0.53", "O 148 (InGaZn) 3.79 4.45 4.88 4.62 4.99 0.31", "Ga 41 (4 O) 3.82 -9.4 15.4 15.6 16.1 0.42", "O 153 (In2GaZn) 3.84 2.96 3.10 2.91 3.29 0.29", "O 74 (In2Zn2) 3.90 3.37 3.08 2.90 3.26 0.81", "O 88 (GaZn3, was GaZn2) 3.97 5.07 5.02 4.65 5.23 0.29"]}, "run_times": ["r²SCAN ground state, with core levels and field gradients, in VASP, 2 runs (167 to 168 atoms): 627 to 768 s each on 16 vCPUs (AMD EPYC).", "LAK ground state, with core levels and field gradients, in VASP (167 atoms): 1,499 s on 16 vCPUs (Intel Xeon).", "HSE06 ground state, with core levels and field gradients, in VASP (167 atoms): 3,599 s on 16 vCPUs (AMD EPYC)."]}